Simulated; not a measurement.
{"formula": "CrRh4CuAl2", "space_group": "P4/mmm", "property": "magnetocrystalline anisotropy and orbital moments", "method": {"name": "r²SCAN with spin–orbit coupling, in the projected form, by second variation, summed by tetrahedra", "program": "dft", "known_error": "On 20 ferromagnetic metals in our tests, given their measured structures and orders, it had the measured easy direction for 16 and the anisotropy constant within a factor of two for 10, but another order can reverse its sign. r²SCAN has no unique form for spins that can tilt. On 60 random magnets with small cells, in the DFT code but with smearing, older PAW data and coarser k-meshes, the spin–orbit part in its multicollinear form, which we trust less, differed from the projected form's by a median of 21%, and had the other sign for 6. In the projected form, second variation came within 10% of self-consistent runs for 56 of the 58 of those that had both."}, "notes": ["In the calculated order, spins are opposed in half of the Cr–Cr pairs at 4.19 Å and in all at 5.93 Å. The real crystal's pattern can be another.", "The anisotropy is for 0 K, and includes the dipolar energy. We haven't tested the orbital moments against measurements.", "The remaining notes are on the crystal's structure and ground state.", "r²SCAN puts the magnetic metals Cr, Fe and Co too low in energy beside many of their compounds, so one that has been made can seem unstable, most of all where that element is among its competing phases.", "r²SCAN can give a metal moments that are too large, or that the real one lacks, and can choose the wrong order."], "values": {"anisotropy_constant_MJ_per_m3": 0.61, "anisotropy_energy_meV_per_magnetic_atom": 0.4, "easy_axis": "a", "hard_axis": "b", "direction_is_clear_of_the_k_point_error": true, "orbital_moments_μB": {"spins along a": {"Cr": -0.003, "Rh": 0.003}, "spins along c": {"Cr": 0.003, "Rh": 0.002}}}, "structure": {"cell": {"a": 4.194, "c": 5.99}, "sites": [["Cr", "1a", 0, 0, 0], ["Rh", "4i", 0, 0.5, 0.2491], ["Cu", "1d", 0.5, 0.5, 0.5], ["Al", "1b", 0, 0, 0.5], ["Al", "1c", 0.5, 0.5, 0]], "relaxed_in": "r²SCAN", "starting_structure": "a calculated one from the Open Quantum Materials Database"}, "ground_state": {"method": "r²SCAN", "program": "dft", "energy_above_hull_meV_per_atom": 13, "magnetic_order": "antiferromagnetic"}, "notes_on_the_results": {"notes": ["Spin–orbit coupling is added to the collinear state by second variation. In r²SCAN the spin moments within atomic spheres are Cr ±2.57 μB.", "The easiest direction is a. Spins along c cost 0.40 meV per magnetic atom more, and along b, the hardest, 0.56. The barrier between the first two is K = 0.61 MJ/m³, to within about 0.03 from the k-points and how they are summed. The order has less symmetry than the crystal, and this is for the domain whose spins are reversed by the shortest step along b and kept by that along a.", "In meV per magnetic atom, the energy along c less that along a is made of +0.374 from spin–orbit coupling in second variation with smearing, +0.018 from removing the smearing and +0.009 from the dipolar fields between the atoms (without a sample's shape). Half the change in each element's spin–orbit energy is Cr +0.049, Rh +0.280, Cu +0.014, Al −0.001. That splits what two elements cause together equally between them, and would add up to the first part if second order were exact.", "Orbital moments are means over a site's atoms, projected on orthogonalised (Löwdin) atomic orbitals, in second variation, and positive where parallel to the atom's spin.", "The dipolar part is summed over the spin density of the run without spin–orbit coupling. It leaves out each atom's field on itself, taking an atom to be all the points that lie nearest to it.", "In its projected form, r²SCAN sees the spin density only along the direction that is being tested, so a tilt of the spins away from that direction has no exchange field.", "The finest k-mesh has 2,000 points. The directions' energies are summed on it by tetrahedra, which have no smearing but converge more slowly with the k-mesh. The density, the spin and orbital moments and the elements' shares have a Gaussian smearing of 0.1 eV. The PAW data and the cutoff, of 528 eV, are the defaults of the DFT code."]}, "run_times": {"this_property": ["r²SCAN single point (16 atoms, 250 k-points, spin-polarised): 30 s on 8 vCPUs (Intel Xeon).", "NumPy and SciPy, dipolar sum over the spin density: 7 s on 8 vCPUs (Intel Xeon).", "r²SCAN single point with force-theorem magnetic anisotropy, continued from the converged state (16 atoms, 250 k-points, 2,000-point k-mesh for the non-self-consistent bands, spin-polarised): 6.5 min on 8 vCPUs (Intel Xeon).", "Together these used 57 vCPU-minutes."]}}